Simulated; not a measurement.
{"formula": "Fe3Co3Si2", "space_group": "R3m", "property": "magnetic ground state among collinear orders", "method": {"name": "r²SCAN", "program": "dft", "known_error": "On metals of V to Ni other than oxides and halides in our tests, it told rightly whether a magnet has a net moment or is an antiferromagnet in 82 of 96, made strong magnets' net moments 14% too large on average, and gave moments to 13 of 22 that have no magnetic order. Its competing phases and elements may have used one too. Put on one zero, their energies agreed within 0.13 meV per atom in nine of ten, but about one magnetic run in fifty ended in another state."}, "notes": ["The moments are spins alone, and a site's is that within a sphere whose radius is about 0.4 of its atom's shortest bond.", "A label such as Fe1 counts that element's sites, in the structure's order.", "The polarisation is averaged over about 0.1 eV.", "r²SCAN can give a metal moments that are too large, or that the real one lacks, and can choose the wrong order."], "caution": "Some of these results are doubtful; see the notes after them.", "values": {"magnetic_order": "ferromagnetic", "kind_of_order_is_decided_in_this_method": true, "net_moment_μB_per_formula_unit": 11.0, "magnetisation_T": 1.48, "site_moments_μB": {"Fe1": 2.96, "Fe2": 1.73, "Fe3": 2.89, "Co1": 1.37, "Co2": 1.35, "Co3": 1.28, "Si1": -0.04, "Si2": -0.04}, "spin_polarisation_at_fermi_level_percent": 100, "whole_band_gap_of_the_insulating_spin_eV": 0.5, "list_of_orders": [{"order": "parallel spins", "energy_meV_per_magnetic_atom": 0}, {"order": "spins opposed in all of the Fe1–Fe2 pairs at 2.40 Å, none of the Co1–Fe1 pairs at 2.40 Å, none of the Co3–Fe1 pairs at 2.41 Å and none of the Co3–Fe3 pairs at 2.43 Å", "energy_meV_per_magnetic_atom": 93}, {"order": "spins opposed in none of the Fe1–Fe2 pairs at 2.40 Å, none of the Co1–Fe1 pairs at 2.40 Å, all of the Co3–Fe1 pairs at 2.41 Å and none of the Co3–Fe3 pairs at 2.43 Å", "energy_meV_per_magnetic_atom": 97}]}, "measured": ["Measured on Fe1.5Co1.5Si (alloy, Fm-3m): saturation moment per atom 1.405 μB (1.8 K, SQUID magnetometry)."], "structure": {"cell": {"a": 3.943, "c": 19.337}, "sites": [["Fe", "3a", 0, 0, 0], ["Fe", "3a", 0, 0, 0.1241], ["Fe", "3a", 0, 0, 0.4988], ["Co", "3a", 0, 0, 0.373], ["Co", "3a", 0, 0, 0.6244], ["Co", "3a", 0, 0, 0.8755], ["Si", "3a", 0, 0, 0.2483], ["Si", "3a", 0, 0, 0.7504]], "relaxed_in": "r²SCAN", "starting_structure": "a calculated one from the Materials Project"}, "ground_state": {"method": "r²SCAN", "program": "dft", "energy_above_hull_meV_per_atom": 0}, "notes_on_the_results": {"notes": ["By their coarse meshes of k-points, the list's energies can be several meV off.", "This is the lowest state found from 53 collinear starts. The list's distances and energies, per Fe or Co atom, are from rougher runs with fewer k-points, on the structure relaxed from parallel spins. With the two compared states relaxed and with the full k-points, the best other state lies 87 meV per Fe or Co atom higher. The list leaves out further states, from +178 up.", "It is a half-metal, with its gap in the minority spin."]}}